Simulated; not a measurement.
{"formula": "BaPt2SnBi", "space_group": "P2_1/m", "property": "relaxed structure and formation energy", "method": {"name": "r²SCAN+rVV10", "program": "dft"}, "notes": ["A learned potential took the relaxation's first steps, and DFT finished it. No distortion of lower symmetry was looked for, except any that an order of spins or orbitals brings, so the crystal may be unstable against one.", "The values with spin–orbit coupling rest on a further run, with no atom moved. All the others leave it out. In our tests on four compounds of Pb, formation energies lay 0.12 eV per atom below measured enthalpies on average without the coupling, and 0.03 below with it.", "The hull is built from a list of measured and predicted phases of these elements, in the same method. Most of those were relaxed by a learned potential and then loosely by DFT, which in a few left the potential's cell as it was.", "In our tests the cohesive energies of 22 transition metals missed by 0.4 eV per atom on average, and a compound carries its elements' errors in proportion.", "Without spin–orbit coupling, which lowers free atoms of Tl, Pb, Bi and Po, the cohesive energy is too high.", "The states at the Fermi level are averaged over about 0.1 eV.", "A label such as Pt1 counts that element's sites, in the structure's order.", "The formation energy is relative to bcc Ba, fcc Pt, grey Sn and rhombohedral Bi.", "Our list of phases has no other structure of this formula, so none was compared."], "values": {"formation_energy_eV_per_atom": -0.795, "energy_above_hull_meV_per_atom": 0, "cohesive_energy_eV_per_atom": 4.89, "band_gap_eV": 0.0, "states_at_fermi_level_per_eV_per_atom": 0.44, "unenhanced_sommerfeld_coefficient_mJ_per_K2_per_mol_of_atoms": 1.03, "density_g_per_cm3": 11.41, "volume_Å3_per_atom": 24.9, "magnetic_order": "none", "formation_energy_with_spin_orbit_eV_per_atom": -0.743, "band_gap_with_spin_orbit_eV": 0.0, "states_at_fermi_level_with_spin_orbit_per_eV_per_atom": 0.45, "dimensions_of_bonding": 3, "is_polar": false, "nearest_neighbours_Å": {"Pt–Sn": 2.68, "Pt–Bi": 2.81, "Ba–Pt": 3.18}, "neighbours": {"Ba": "8 Pt at 3.18 to 3.92 Å, 4 Bi (2 at 3.58, 1 at 3.62 and 1 at 3.69 Å) and 5 Sn (3 at 3.66 and 2 at 3.85 Å)", "Pt1": "1 Sn at 2.68 Å, 4 Bi (2 at 2.81, 1 at 2.86 and 1 at 2.87 Å) and 4 Ba (2 at 3.62 and 2 at 3.73 Å)", "Pt2": "4 Sn (2 at 2.71, 1 at 2.72 and 1 at 2.74 Å), 2 Pt at 3.01 Å and 4 Ba (1 at 3.18, 2 at 3.53 and 1 at 3.92 Å)", "Sn": "5 Pt at 2.68 to 2.74 Å and 3 Ba at 3.66 Å [2 more Ba at 3.85 Å]", "Bi": "4 Pt (2 at 2.81, 1 at 2.86 and 1 at 2.87 Å), 4 Bi (2 at 3.44 and 2 at 3.49 Å) and 4 Ba (2 at 3.58, 1 at 3.62 and 1 at 3.69 Å) [distorted cuboctahedron]"}, "shortest_distances_of_other_pairs_Å": {"Sn–Sn": 3.73}, "lowest_mixture_of_other_formulas": [{"formula": "BaPt2Bi2", "space_group": "P2_1/m", "share_of_atoms": 0.5, "formation_energy_eV_per_atom": -0.691, "structure_is_by_analogy": true}, {"formula": "BaPt2Sn2", "space_group": "P2_1/m", "share_of_atoms": 0.5, "formation_energy_eV_per_atom": -0.877, "structure_is_from": "OQMD"}], "energy_above_that_mixture_meV_per_atom": -11}, "structure": {"cell": {"a": 4.972, "b": 4.817, "c": 10.408, "beta": 92.81}, "sites": [["Ba", "2e", 0.2381, 0.25, 0.2439], ["Pt", "2e", 0.2666, 0.25, 0.6379], ["Pt", "2e", 0.8193, 0.25, 0.0033], ["Sn", "2e", 0.3054, 0.25, 0.8952], ["Bi", "2e", 0.7535, 0.25, 0.5015]], "relaxed_in": "r²SCAN+rVV10", "before_relaxation": {"source": "a calculated one from the Open Quantum Materials Database", "space_group": "P2_1/m", "cell": {"a": 5.025, "b": 4.877, "c": 10.637, "beta": 92.58}, "sites": [["Ba", "2e", 0.241, 0.25, 0.2426], ["Pt", "2e", 0.2632, 0.25, 0.6402], ["Pt", "2e", 0.8158, 0.25, 0.0027], ["Sn", "2e", 0.3013, 0.25, 0.8942], ["Bi", "2e", 0.7523, 0.25, 0.5015]]}}, "notes_on_the_results": {"notes": ["The relaxed crystal is itself among the listed phases, one from OQMD.", "No lower state came from starting with parallel spins."], "on_the_method": {"known_error": "On compounds with a large volume per atom in our tests, it missed measured formation enthalpies by 0.06 eV per atom and volumes by 1.7% on average. Its competing phases and elements may have used any of our builds. Put on one zero, their energies agreed within 0.13 meV per atom in nine of ten, but about one magnetic run in fifty ended in another state."}}, "run_times": {"relaxation_and_ground_state": ["The learned potential PET-MAD, first guess at the structure, which DFT may not use (10 atoms): 12 s on 4 vCPUs (AMD EPYC).", "r²SCAN+rVV10 single point, 2 runs (10 atoms): 18 s (128 k-points, light settings) and 22 s (40 k-points, spin-polarised) on 4 vCPUs (AMD EPYC).", "r²SCAN+rVV10 single point, 3 runs (10 atoms): from 9 s (128 k-points, spin-polarised, light settings) to 16 s (360 k-points) on 16 vCPUs (AMD EPYC), summing to 36 s.", "r²SCAN+rVV10 relaxation, 2 runs (10 atoms): 17 s (168 k-points, 6 steps) and 26 s (360 k-points, 5 steps) on 16 vCPUs (AMD EPYC).", "r²SCAN+rVV10 single point with band energies (10 atoms, 180 k-points, bands at 288 k-points): 17 s on 16 vCPUs (AMD EPYC).", "r²SCAN+rVV10 single point with density of states (10 atoms, 72 k-points, 576-point k-mesh for the density of states): 16 s on 16 vCPUs (AMD EPYC).", "r²SCAN+rVV10+SOC single point with density of states (10 atoms, 72 k-points, 576-point k-mesh for the density of states): 58 s on 16 vCPUs (AMD EPYC).", "Together these used 49 vCPU-minutes."]}}